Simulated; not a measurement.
{"material": "Sn(100) on Si-ended Ti₃SiC₂(0001) (312 MAX structure)", "family": "metal films on conducting carbides and nitrides", "design": {"metal": "Sn(100)", "substrate": "Ti3SiC2(0001):Si"}, "interface": "Sn(100) on Si-ended Ti₃SiC₂(0001) (312 MAX structure)", "metal_structure": "β-tin", "model": "A clean film on a clean face, at 0 K. It is strained to a common cell with at least six of its atoms to a layer, and never to a smaller one or a multiple of that, even where the two lattices match, so it usually meets the face at many different sites. The work of adhesion is the work to part them, or twice the metal's surface energy if that is less. The contact angle follows from it by the Young–Dupré equation.", "method": "r²SCAN+rVV10 with PAW at 450 eV, in the DFT code. The learned potential PET-MAD searched for the face's reconstruction and the film's placing, and DFT relaxed the lowest that it found, with the ceramic's lower half held and the film's outer layers rigid. There is no dipole correction. Each material's crystal and surface energy, and an insulator's band edges, were calculated once beforehand, and aren't among this design's timed runs.", "check_against_measurements": {"summary": "The work of adhesion was compared with published wetting, mostly read at second hand (Samsonov 1980, Xiao 1996, Nicholas 1998, Frage 2002, and others). Nearly all is of liquid drops, whose works were divided by 0.78, the median ratio of the liquids' measured tensions to the calculated surface energies. Only six pairs on these crystals were scored, too few for a verdict. Changes between Ag, Cu, Co and Ni on TiN were 0.89 J/m² off, against 1.68 for predicting none. The one change of substrate was 2.7 J/m² off, against a single doubtful angle for Co on ZrN, so the least change is supported only for a change of metal. On TiN and TiC, Ag, Cu, Co and Sn came out 0.5 to 1.2 J/m² too high. Pairs that reacted in the laboratory or were disputed were left out, though some are allowed here, such as Co on TiC. The angle was not scored, and the height is unchecked. Those six are all on the rock salt structure. Two that were found later, Cu on Mo₂C and Ag on Ti₂SnC, were missed by 0.1 and 0.2 J/m². The second was calculated to wet fully, so its value is just twice silver's surface energy. The other structures are unchecked, as are films of Sb, Bi and compounds.", "properties": {"work of adhesion": {"bar": "missed, with an error in a change of 1.30 J/m² where at most 0.45 was allowed, on 4 independent changes where 8 were needed", "least_change_taken_as_resolved": "1.5 J/m²"}}}, "warnings": ["This face's ending names its highest atoms, or an ionic crystal's highest cation, which needn't make up its whole outer plane."], "caution": "Some of these results are doubtful; see the notes after them.", "work_of_adhesion_J_per_m2": 1.19, "work_to_part_J_per_m2": 1.42, "work_to_part_before_sides_relax_J_per_m2": 2.43, "work_to_part_by_PET_MAD_J_per_m2": 1.63, "given_back_as_sides_relax_J_per_m2": {"film": 0.42, "ceramic": 0.58}, "contact_angle_degrees": 0, "metal_surface_energy_J_per_m2": 0.59, "ceramic_surface_energy_mean_of_both_faces_J_per_m2": 3.21, "first_layer_above_highest_ceramic_atom_angstrom": 2.42, "first_layer_to_nearest_ceramic_atom": {"Sn–Ti": {"least_angstrom": 3.82, "mean_angstrom": 4.74, "film_atoms": 10, "film_atoms_near_the_least": 1, "near_means_within_angstrom": 0.35}, "Sn–C": {"least_angstrom": 5.24, "mean_angstrom": 5.81, "film_atoms": 10, "film_atoms_near_the_least": 3, "near_means_within_angstrom": 0.35}, "Sn–Si": {"least_angstrom": 2.67, "mean_angstrom": 2.69, "film_atoms": 10, "film_atoms_near_the_least": 10, "near_means_within_angstrom": 0.35}}, "in_the_top_angstrom_of_a_cell_of_the_bare_face": "1 Si", "area_angstrom2": 97.4, "film_principal_strains": [0.0436, 0.0084], "angle_as_laid_between_film_shortest_in_plane_bond_and_face_shortest_repeat_degrees": 14.6, "k_mesh": [4, 2, 1], "crystals": ["Ti₃SiC₂ is indexed in P63/mmc, with a = 3.062 Å, c = 17.650 Å, as DFT relaxed it. It started from the Crystallography Open Database's entry 9009647, which PET-MAD relaxed first."], "structure_relaxed_by_PET_MAD": {"cell_angstrom": [[3.062, -5.303, 0.0], [13.777, 7.954, 0.0], [0.0, 0.0, 37.974]], "elements": ["Ti", "Ti", "Ti", "Ti", "Ti", "Ti", "Ti", "Ti", "Ti", "Ti", "Ti", "Ti", "C", "C", "C", "C", "C", "C", "C", "C", "C", "C", "C", "C", "Ti", "Ti", "Ti", "Ti", "Ti", "Ti", "Ti", "Ti", "Ti", "Ti", "Ti", "Ti", "C", "C", "C", "C", "C", "C", "C", "C", "C", "C", "C", "C", "Ti", "Ti", "Ti", "Ti", "Ti", "Ti", "Ti", "Ti", "Ti", "Ti", "Ti", "Ti", "Si", "Si", "Si", "Si", "Si", "Si", "Si", "Si", "Si", "Si", "Si", "Si", "Ti", "Ti", "Ti", "Ti", "Ti", "Ti", "Ti", "Ti", "Ti", "Ti", "Ti", "Ti", "C", "C", "C", "C", "C", "C", "C", "C", "C", "C", "C", "C", "Ti", "Ti", "Ti", "Ti", "Ti", "Ti", "Ti", "Ti", "Ti", "Ti", "Ti", "Ti", "C", "C", "C", "C", "C", "C", "C", "C", "C", "C", "C", "C", "Ti", "Ti", "Ti", "Ti", "Ti", "Ti", "Ti", "Ti", "Ti", "Ti", "Ti", "Ti", "Si", "Si", "Si", "Si", "Si", "Si", "Si", "Si", "Si", "Si", "Si", "Si", "Sn", "Sn", "Sn", "Sn", "Sn", "Sn", "Sn", "Sn", "Sn", "Sn", "Sn", "Sn", "Sn", "Sn", "Sn", "Sn", "Sn", "Sn", "Sn", "Sn", "Sn", "Sn", "Sn", "Sn", "Sn", "Sn", "Sn", "Sn", "Sn", "Sn", "Sn", "Sn", "Sn", "Sn", "Sn", "Sn", "Sn", "Sn", "Sn", "Sn"], "positions_angstrom": [[1.532, -0.883, 5.5], [15.309, 1.769, 5.5], [6.124, 1.769, 5.5], [6.124, -3.534, 5.5], [3.063, -3.534, 5.5], [13.778, 4.42, 5.5], [10.716, 4.42, 5.5], [10.716, -0.883, 5.5], [7.655, -0.883, 5.5], [4.593, -0.883, 5.5], [12.247, 1.769, 5.5], [9.186, 1.769, 5.5], [3.062, -1.767, 6.531], [13.778, 6.188, 6.531], [7.655, 0.885, 6.531], [4.593, 0.885, 6.531], [4.593, -4.418, 6.531], [15.309, 3.536, 6.531], [12.247, 3.536, 6.531], [9.186, 3.536, 6.531], [9.186, -1.767, 6.531], [6.124, -1.767, 6.531], [13.778, 0.885, 6.531], [10.716, 0.885, 6.531], [4.593, -2.651, 7.865], [1.532, -2.651, 7.865], [9.185, 0.001, 7.865], [6.124, 0.001, 7.865], [3.062, 0.001, 7.865], [3.062, -5.302, 7.865], [13.778, 2.652, 7.865], [10.716, 2.652, 7.865], [7.655, 2.652, 7.865], [7.655, -2.651, 7.865], [12.247, 5.303, 7.865], [12.247, 0.001, 7.865], [1.531, -0.883, 9.128], [15.308, 1.768, 9.128], [6.124, 1.768, 9.128], [6.124, -3.534, 9.128], [3.062, -3.534, 9.128], [13.777, 4.42, 9.128], [10.716, 4.42, 9.128], [10.716, -0.883, 9.128], [7.654, -0.883, 9.128], [4.593, -0.883, 9.128], [12.246, 1.768, 9.128], [9.185, 1.768, 9.128], [3.062, -1.767, 10.231], [13.777, 6.187, 10.231], [7.654, 0.884, 10.231], [4.592, 0.884, 10.231], [4.592, -4.418, 10.231], [15.308, 3.536, 10.231], [12.246, 3.536, 10.231], [9.185, 3.536, 10.231], [9.185, -1.767, 10.231], [6.123, -1.767, 10.231], [13.777, 0.884, 10.231], [10.716, 0.884, 10.231], [4.592, -2.651, 12.272], [1.531, -2.651, 12.272], [9.185, -0.0, 12.272], [6.123, 0.0, 12.272], [3.062, -0.0, 12.272], [0.0, 0.0, 12.272], [13.777, 2.651, 12.272], [10.715, 2.651, 12.272], [7.654, 2.651, 12.272], [4.592, 2.651, 12.272], [12.246, 5.303, 12.272], [9.185, 5.303, 12.272], [3.062, -1.766, 14.297], [13.776, 6.185, 14.305], [7.664, 0.893, 14.305], [4.596, 0.89, 14.297], [1.532, 0.885, 14.299], [15.308, 3.534, 14.304], [12.246, 3.532, 14.312], [9.189, 3.538, 14.318], [6.133, 3.543, 14.304], [6.126, -1.764, 14.296], [10.714, 6.184, 14.313], [10.72, 0.887, 14.318], [1.53, -0.886, 15.407], [15.31, 1.765, 15.413], [6.134, 1.776, 15.407], [6.124, -3.533, 15.404], [3.063, -3.536, 15.409], [13.781, 4.414, 15.414], [10.715, 4.413, 15.428], [10.721, -0.883, 15.428], [7.664, -0.878, 15.403], [4.591, -0.884, 15.4], [12.246, 1.763, 15.429], [9.189, 1.77, 15.429], [4.582, -2.654, 16.696], [1.543, -2.648, 16.712], [9.197, -0.002, 16.729], [6.134, 0.005, 16.676], [3.049, -0.003, 16.69], [0.008, 0.008, 16.713], [13.782, 2.647, 16.701], [10.71, 2.65, 16.734], [7.659, 2.672, 16.732], [4.602, 2.67, 16.683], [12.246, 5.298, 16.705], [9.18, 5.29, 16.745], [3.059, -1.781, 18.016], [13.796, 6.196, 17.986], [7.643, 0.875, 17.986], [4.586, 0.883, 17.926], [4.579, -4.412, 18.012], [15.338, 3.544, 18.004], [12.245, 3.535, 17.996], [9.179, 3.551, 18.078], [9.194, -1.745, 18.042], [6.133, -1.758, 17.953], [13.79, 0.857, 18.002], [10.719, 0.863, 18.036], [1.56, -0.862, 19.134], [15.31, 1.77, 19.077], [6.078, 1.756, 19.064], [6.131, -3.524, 19.041], [3.069, -3.528, 19.188], [13.785, 4.414, 19.068], [10.751, 4.406, 19.173], [10.712, -0.871, 19.241], [7.627, -0.887, 19.129], [4.605, -0.873, 19.043], [12.285, 1.774, 19.098], [9.157, 1.754, 19.113], [4.927, -2.474, 21.113], [15.061, 5.416, 21.168], [8.925, 0.265, 21.256], [5.924, 0.0, 21.144], [3.366, 0.2, 21.116], [16.753, 2.337, 21.19], [13.863, 2.762, 21.115], [10.749, 2.048, 21.184], [7.47, 2.27, 21.143], [7.563, -2.801, 21.131], [12.537, 5.405, 21.143], [12.53, 0.318, 21.228], [8.072, -2.584, 23.784], [10.778, -1.058, 22.988], [14.217, -0.01, 23.431], [16.894, 2.599, 23.856], [20.016, 2.787, 23.777], [7.181, 0.392, 23.518], [10.312, 2.464, 23.784], [13.396, 2.809, 23.755], [15.37, 5.218, 23.831], [18.555, 5.523, 23.78], [5.702, -0.75, 26.719], [8.395, 0.874, 26.655], [11.218, 2.43, 26.759], [13.937, 4.042, 26.691], [16.706, 5.622, 26.768], [7.41, -3.304, 26.732], [10.224, -1.603, 26.606], [12.929, -0.096, 26.698], [15.651, 1.493, 26.613], [18.477, 3.098, 26.732], [8.271, -2.76, 29.541], [11.026, -1.17, 29.541], [13.782, 0.421, 29.541], [16.537, 2.012, 29.541], [19.292, 3.603, 29.541], [7.429, 0.288, 29.541], [10.184, 1.879, 29.541], [12.94, 3.47, 29.541], [15.695, 5.061, 29.541], [18.451, 6.652, 29.541], [5.362, -0.905, 32.474], [8.118, 0.686, 32.474], [10.873, 2.277, 32.474], [13.629, 3.868, 32.474], [16.384, 5.459, 32.474], [7.582, -3.158, 32.474], [10.338, -1.568, 32.474], [13.093, 0.023, 32.474], [15.848, 1.614, 32.474], [18.604, 3.205, 32.474]]}, "structure_relaxed_by_DFT": {"cell_angstrom": [[3.062, -5.303, 0.0], [13.777, 7.954, 0.0], [0.0, 0.0, 37.974]], "elements": ["Ti", "Ti", "Ti", "Ti", "Ti", "Ti", "Ti", "Ti", "Ti", "Ti", "Ti", "Ti", "C", "C", "C", "C", "C", "C", "C", "C", "C", "C", "C", "C", "Ti", "Ti", "Ti", "Ti", "Ti", "Ti", "Ti", "Ti", "Ti", "Ti", "Ti", "Ti", "C", "C", "C", "C", "C", "C", "C", "C", "C", "C", "C", "C", "Ti", "Ti", "Ti", "Ti", "Ti", "Ti", "Ti", "Ti", "Ti", "Ti", "Ti", "Ti", "Si", "Si", "Si", "Si", "Si", "Si", "Si", "Si", "Si", "Si", "Si", "Si", "Ti", "Ti", "Ti", "Ti", "Ti", "Ti", "Ti", "Ti", "Ti", "Ti", "Ti", "Ti", "C", "C", "C", "C", "C", "C", "C", "C", "C", "C", "C", "C", "Ti", "Ti", "Ti", "Ti", "Ti", "Ti", "Ti", "Ti", "Ti", "Ti", "Ti", "Ti", "C", "C", "C", "C", "C", "C", "C", "C", "C", "C", "C", "C", "Ti", "Ti", "Ti", "Ti", "Ti", "Ti", "Ti", "Ti", "Ti", "Ti", "Ti", "Ti", "Si", "Si", "Si", "Si", "Si", "Si", "Si", "Si", "Si", "Si", "Si", "Si", "Sn", "Sn", "Sn", "Sn", "Sn", "Sn", "Sn", "Sn", "Sn", "Sn", "Sn", "Sn", "Sn", "Sn", "Sn", "Sn", "Sn", "Sn", "Sn", "Sn", "Sn", "Sn", "Sn", "Sn", "Sn", "Sn", "Sn", "Sn", "Sn", "Sn", "Sn", "Sn", "Sn", "Sn", "Sn", "Sn", "Sn", "Sn", "Sn", "Sn"], "positions_angstrom": [[1.532, -0.883, 5.5], [15.309, 1.769, 5.5], [6.124, 1.769, 5.5], [6.124, -3.534, 5.5], [3.063, -3.534, 5.5], [13.778, 4.42, 5.5], [10.716, 4.42, 5.5], [10.716, -0.883, 5.5], [7.655, -0.883, 5.5], [4.593, -0.883, 5.5], [12.247, 1.769, 5.5], [9.186, 1.769, 5.5], [3.062, -1.767, 6.531], [13.778, 6.188, 6.531], [7.655, 0.885, 6.531], [4.593, 0.885, 6.531], [4.593, -4.418, 6.531], [15.309, 3.536, 6.531], [12.247, 3.536, 6.531], [9.186, 3.536, 6.531], [9.186, -1.767, 6.531], [6.124, -1.767, 6.531], [13.778, 0.885, 6.531], [10.716, 0.885, 6.531], [4.593, -2.651, 7.865], [1.532, -2.651, 7.865], [9.185, 0.001, 7.865], [6.124, 0.001, 7.865], [3.062, 0.001, 7.865], [3.062, -5.302, 7.865], [13.778, 2.652, 7.865], [10.716, 2.652, 7.865], [7.655, 2.652, 7.865], [7.655, -2.651, 7.865], [12.247, 5.303, 7.865], [12.247, 0.001, 7.865], [1.531, -0.883, 9.128], [15.308, 1.768, 9.128], [6.124, 1.768, 9.128], [6.124, -3.534, 9.128], [3.062, -3.534, 9.128], [13.777, 4.42, 9.128], [10.716, 4.42, 9.128], [10.716, -0.883, 9.128], [7.654, -0.883, 9.128], [4.593, -0.883, 9.128], [12.246, 1.768, 9.128], [9.185, 1.768, 9.128], [3.062, -1.767, 10.231], [13.777, 6.187, 10.231], [7.654, 0.884, 10.231], [4.592, 0.884, 10.231], [4.592, -4.418, 10.231], [15.308, 3.536, 10.231], [12.246, 3.536, 10.231], [9.185, 3.536, 10.231], [9.185, -1.767, 10.231], [6.123, -1.767, 10.231], [13.777, 0.884, 10.231], [10.716, 0.884, 10.231], [4.592, -2.651, 12.272], [1.531, -2.651, 12.272], [9.185, 0.0, 12.272], [6.123, 0.0, 12.272], [3.062, 0.0, 12.272], [0.0, 0.0, 12.272], [13.777, 2.651, 12.272], [10.715, 2.651, 12.272], [7.654, 2.651, 12.272], [4.592, 2.651, 12.272], [12.246, 5.303, 12.272], [9.185, 5.303, 12.272], [3.056, -1.766, 14.286], [13.773, 6.188, 14.298], [7.66, 0.892, 14.294], [4.593, 0.89, 14.284], [1.526, 0.887, 14.289], [15.305, 3.537, 14.294], [12.242, 3.536, 14.3], [9.184, 3.539, 14.305], [6.129, 3.543, 14.293], [6.121, -1.763, 14.285], [10.71, 6.186, 14.304], [10.717, 0.887, 14.305], [1.528, -0.88, 15.4], [15.305, 1.771, 15.406], [6.126, 1.778, 15.397], [6.121, -3.53, 15.393], [3.058, -3.53, 15.405], [13.775, 4.42, 15.406], [10.712, 4.42, 15.419], [10.717, -0.88, 15.418], [7.658, -0.876, 15.396], [4.589, -0.879, 15.391], [12.244, 1.77, 15.419], [9.187, 1.774, 15.417], [4.58, -2.649, 16.67], [1.536, -2.644, 16.686], [9.19, 0.002, 16.698], [6.125, 0.006, 16.66], [3.055, 0.005, 16.659], [-0.002, 0.009, 16.689], [13.778, 2.656, 16.676], [10.712, 2.654, 16.695], [7.652, 2.664, 16.695], [4.595, 2.663, 16.662], [12.245, 5.306, 16.685], [9.182, 5.298, 16.71], [3.057, -1.77, 17.971], [13.782, 6.206, 17.95], [7.643, 0.881, 17.949], [4.585, 0.891, 17.912], [4.582, -4.406, 17.968], [15.32, 3.546, 17.973], [12.245, 3.542, 17.965], [9.179, 3.553, 18.026], [9.192, -1.754, 17.994], [6.122, -1.754, 17.924], [13.782, 0.871, 17.976], [10.711, 0.87, 17.98], [1.554, -0.861, 19.074], [15.3, 1.783, 19.063], [6.096, 1.762, 19.044], [6.119, -3.52, 19.012], [3.064, -3.524, 19.144], [13.785, 4.43, 19.044], [10.739, 4.414, 19.125], [10.715, -0.874, 19.169], [7.635, -0.89, 19.076], [4.592, -0.87, 19.021], [12.256, 1.777, 19.054], [9.162, 1.762, 19.063], [4.825, -2.511, 21.065], [15.163, 5.431, 21.1], [8.849, 0.222, 21.181], [5.993, -0.038, 21.08], [3.291, 0.205, 21.056], [16.829, 2.356, 21.132], [13.68, 2.764, 21.047], [10.706, 2.096, 21.124], [7.539, 2.353, 21.084], [7.555, -2.76, 21.079], [12.58, 5.442, 21.106], [12.493, 0.286, 21.157], [7.993, -2.556, 23.744], [10.71, -1.048, 22.984], [14.17, 0.05, 23.337], [16.909, 2.516, 23.837], [19.985, 2.844, 23.72], [7.131, 0.449, 23.495], [10.314, 2.506, 23.733], [13.349, 2.87, 23.69], [15.419, 5.165, 23.773], [18.555, 5.597, 23.742], [5.819, -0.726, 26.701], [8.433, 0.897, 26.502], [11.268, 2.387, 26.679], [13.975, 3.958, 26.619], [16.736, 5.561, 26.637], [7.359, -3.364, 26.645], [10.151, -1.653, 26.532], [12.868, -0.215, 26.622], [15.614, 1.371, 26.502], [18.466, 3.007, 26.638], [8.286, -2.78, 29.443], [11.041, -1.189, 29.443], [13.796, 0.402, 29.443], [16.552, 1.993, 29.443], [19.307, 3.584, 29.443], [7.444, 0.27, 29.443], [10.199, 1.86, 29.443], [12.955, 3.451, 29.443], [15.71, 5.042, 29.443], [18.465, 6.633, 29.443], [5.377, -0.924, 32.376], [8.133, 0.667, 32.376], [10.888, 2.258, 32.376], [13.643, 3.849, 32.376], [16.399, 5.44, 32.376], [7.597, -3.177, 32.376], [10.352, -1.586, 32.376], [13.108, 0.004, 32.376], [15.863, 1.595, 32.376], [18.618, 3.186, 32.376]]}, "work_of_adhesion_is_capped": "The calculated work to part is larger than the metal's own work of cohesion, so the work of adhesion is the latter. The work to part is the interface's, and a margin of under about 0.1 J/m² doesn't settle which would break first.", "notes_on_the_results": {"known_limit": "The work to part is the strained film's, while the metal's surface energy is the unstrained one. The contact angle, the cap on the work of adhesion and any interface energy therefore mix the two, and may be biased where the strain changes the film's area by over 5%, as it does in this cell. The size of that bias wasn't calculated. ", "warnings": ["The first layer's atoms have moved sideways against one another by 0.6 Å in rms, so that layer has turned or rearranged under the rest of the film, and the results are for that structure. In PET-MAD this placing takes 1.63 J/m² to part, against a median of 1.61 for all 16."]}, "run_times": ["search of a film's placings with PET-MAD (184 atoms): 175 s on 16 vCPUs (AMD EPYC).", "r²SCAN+rVV10 relaxation of a slab, 6 runs (40 to 184 atoms): 67 to 2,828 s each on 16 vCPUs (AMD EPYC, Intel Xeon)."]}